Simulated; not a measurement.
{"formula": "TbCd", "space_group": "Pm-3m", "property": "magnetic moments under pressure", "method": {"name": "r²SCAN, from cells of slightly less and more volume with the shape and atoms relaxed, at 0 K", "program": "our DFT code", "known_error": "In our tests of r²SCAN on three strongly magnetic metals, the net moment's fall with pressure was within 12% of the measured one in two of them, but three times too small in YFe₂, and in 29 crystals whose d ln m/d ln V was 1 or more, another meta-GGA found no magnetic order in half, and typically differed by a factor of two in the rest; none of those tests used our PAW files with 4f in the core."}, "notes": ["The remaining notes are on the crystal's structure and ground state.", "Tb is calculated as trivalent, with its 4f electrons held in the core, so their moment and levels are left out. Its PAW file is pslibrary's, regenerated with an added f projector that was set by agreement with VASP."], "caution": "The crystal's structure or ground state is in some doubt; see the notes after the results.", "values": {"log_moment_slope_with_log_volume": null, "hydrostatic_bulk_modulus_GPa": 60.0}, "structure": {"cell": {"a": 3.738}, "sites": [["Tb", "1a", 0, 0, 0], ["Cd", "1b", 0.5, 0.5, 0.5]], "relaxed_in": "r²SCAN", "starting_structure": "a measured one from the Crystallography Open Database"}, "ground_state": {"method": "r²SCAN", "program": "our DFT code", "energy_above_hull_meV_per_atom": 0, "magnetic_order_without_4f_moments": "ferromagnetic", "kind_of_order_is_decided_in_this_method": false}, "notes_on_the_results": {"notes": ["With 2% less and more volume (steps of 0.02 in ln V), and the shape and atoms relaxed, in the same magnetic order, the pressure changes by +1.24 and −1.16 GPa, which is a bulk modulus of 60.0 GPa.", "The moments are lost when stretched, so no slope is given. From the squeezed cell to the stretched one, the integral of the spin density's size is 0.089, 0.053 and 0.000 μB per atom.", "The remaining notes are on the crystal's structure and ground state.", "DFT often gives a metal weak moments, outside its 4f shells, that the real one lacks, so this one's may not be real."]}, "run_times": {"this_property": ["Our DFT code, r²SCAN relaxation in a fixed cell, 4 runs (2 atoms, 4,394 k-points, spin-polarised, 1 step): 19 to 23 s each on 4 vCPUs (AMD EPYC), summing to 84 s."]}}